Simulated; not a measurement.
{"formula": "Sc5PSe5", "space_group": "C2/m", "property": "orbital make-up of the electronic states", "method": {"name": "r²SCAN, with Löwdin's projections of the states", "program": "our DFT code", "known_error": "In our tests on 61 crystals, our DFT code and VASP agreed within 0.05 eV on a centre and 1 point on a share nine times in ten, but another choice of orbitals often changes a share by 10 to 60% of itself, and typically moves a centre by 0.1 eV, or by 0.3 for an early metal's d and 0.7 for a metal's p."}, "notes": ["Our DFT code projects the states on free atoms' orbitals, made orthogonal by Löwdin's method, and our own script averages over energy, so counts and shares are approximate.", "A shell's centre is the mean energy of the middle 80% of its filled states, over all its element's atoms, and its marks are the means around their 10% and 90% points. Its count includes its share of the bonds, so a formally empty shell has one too.", "Energies are from the Fermi level, and states are counted down to −17 eV. A shell may have gaps between its marks, so its centre is a mean and needn't be a level. Weight in a distant band can pull a mark far out, and the centre too.", "Densities of states are of both spins, and are converged to about 5%, except beside narrow peaks and in dips. Those at the Fermi level are averaged over about 0.1 eV, so beside a steep edge they take in its tail.", "The rest of the states lies in shells that aren't named, such as most elements' outer s, or in no orbital, as between the atoms. Most metals' empty p shells aren't projected on, so their neighbours' counts and shares take in part of that weight.", "The d shell of Sc is wide enough to take in part of the neighbours' states, so its weight in the filled states and at the Fermi level can be too high.", "These states are calculated without spin–orbit coupling, which would split Se 4p."], "structure": {"cell": {"a": 12.124, "b": 5.411, "c": 7.622, "beta": 108.44}, "sites": [["Sc", "2a", 0, 0, 0], ["Sc", "4i", 0.341, 0, 0.6744], ["Sc", "4i", 0.3429, 0, 0.1675], ["P", "2b", 0, 0.5, 0], ["Se", "2d", 0, 0.5, 0.5], ["Se", "4i", 0.1687, 0, 0.8342], ["Se", "4i", 0.1703, 0, 0.3339]], "relaxed_in": "r²SCAN", "starting_structure": "a calculated one from the Alexandria database"}, "values": {"filled_shells": {"Sc 3d": {"electrons_per_atom": 1.8, "centre_eV": null, "lower_mark_eV": null, "upper_mark_eV": -0.4}, "P 3p": {"electrons_per_atom": 4.1, "centre_eV": -3.59, "lower_mark_eV": -5.4, "upper_mark_eV": -2.6}, "Se 4p": {"electrons_per_atom": 4.8, "centre_eV": -4.19, "lower_mark_eV": -5.7, "upper_mark_eV": -2.6}}, "states_at_the_fermi_level_per_eV_per_atom": 0.34, "mean_states_per_eV_per_atom_in_ranges_from_the_fermi_level": {"−1.5 to 0 eV": 0.12, "−0.3 to 0 eV": 0.3, "0 to 0.3 eV": 0.37, "0 to 1.5 eV": 0.78}, "shares_at_the_fermi_level_percent": {"Sc 3d": 86, "Se 4p": 7, "P 3p": 1, "the rest": 5}, "states_at_the_fermi_level_per_eV_per_atom_of_its_element": {"Sc 3d": 0.65, "P 3p": 0.049, "Se 4p": 0.052}}, "ground_state": {"method": "r²SCAN", "program": "our DFT code", "energy_above_hull_meV_per_atom": 4, "magnetic_order": "none"}, "notes_on_the_results": {"notes": ["Part of Sc 3d lies far down, among the s bands, which pull its lower mark down to −8.9 eV, and can pull its centre too, which comes out at −3.54 eV, so neither is given as a value.", "Within 1.5 eV of the Fermi level the density of states, per eV and atom and averaged over about 0.1 eV, is highest (1.55) at the upper end of that range. Unaveraged, it is under 0.002, as in a gap or a very light band, from about −1.59 to −1.04 eV."]}, "run_times": {"this_property": ["Our DFT code, r²SCAN single point with density of states (11 atoms, 245 k-points, 1,764-point k-mesh for the density of states): 49 s on 16 vCPUs (AMD EPYC)."]}}